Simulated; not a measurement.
{"step": "CH3C(O)2CHC(CH)O* + O* → CH3C(O)2CHC(C)O* + OH*", "face": "Rh(100)", "about": "Part of a network of reactions for the thermal atomic layer deposition of Rh on itself. The slab was cut from the crystal at rev-vdW-DF2's lattice (a = 3.811 Å), and is 7.6 Å thick, with its lowest 60% of atoms held. In rev-vdW-DF2 its surface energy is 14% above that of the lowest face that was tried, (111). In rev-vdW-DF2's tests of this slab with Cl, CO and an adatom, a finer k-mesh than the energies' moved an energy of adsorption by up to 0.01 eV (0.6%), a wider cell (where the site was the same) by 0.007 eV (0.4%), and more held layers by 0.02 eV (1.1%), where the percentages are of those energies' mean size.", "method": "Plane-wave PAW DFT in our DFT code. rev-vdW-DF2 made the structures and vibrations, from starts that learned potentials proposed, and r²SCAN+rVV10, optB88-vdW and RPBE are single points on those structures. optB88-vdW is close kin to rev-vdW-DF2, so their agreement shows little, and RPBE has no dispersion, so it binds large fragments too weakly. A star marks what is adsorbed. Each fragment is alone in its cell on a clean face, where a film that grows is crowded and rough. Energies are electronic, with no zero-point energy unless they say so. The slab is Rh80, with its lowest 48 atoms held, in a cell of 1.16 nm² by 25 Å, with a dipole correction. Its k-mesh is 2×2 shifted for structures and 3×3 for energies, which are extrapolated from a Gaussian smearing of 0.2 eV. Each energy had a search for lower electronic states. rev-vdW-DF2's also tested for a magnet, and the other methods have spin only where it found one. Wavenumbers are with the slab held still, so by the reduced mass the stretch of a bond to one of its atoms is too low, by up to about half where that atom is much the lighter. Reactants and products are each at their lowest found, and apart, from runs that aren't among those timed here. Atoms count as bonded within 1.22 times the sum of their covalent radii plus 0.1 Å, and hollows of different stacking aren't told apart.", "search": "The learned potential PET-MAD began 18 scans and 40 guesses with the bonds half made, and refined the lowest, which it also tried at 24 other places. Another learned potential climbed from 32 copies of the lowest tops. DFT tried 3 of the lowest paths, and a lower one may exist. Moves between sites and conformers are taken to be faster than the step. One calculator jumped between all these structures, which is the likely cause of any warning on its trajectory's energy.", "known_errors": ["Against 15 barriers of small molecules on Ru, Rh, Ir and NiAl, derived from measurements (three are those of functionals that match molecular beams, one of them RPBE), the mean absolute error was 0.41 eV (46% of the mean size) in rev-vdW-DF2, 0.50 (55%) in r²SCAN+rVV10, 0.35 (39%) in optB88-vdW and 0.16 (18%) in RPBE. On average rev-vdW-DF2 put the 7 from the gas 0.56 eV (77%) too low, the 5 splittings on the surface 0.29 eV (31%) too low and the 3 recombinations 0.28 eV (22%) too high. In rev-vdW-DF2, 29 differences between them of over 0.2 eV (0.87 on average) were 58% off, and 86% had the right sign. So rev-vdW-DF2 missed our pass mark (0.2 eV and 25%, with differences under 50% off and 85% right in sign). RPBE met it. Trends between faces are barely tested. No measured case had a halogen, a precursor or a large ligand, or was on Mo or a silicide.", "A random 162 steps were searched again on PET-MAD alone, about three times as hard and from another seed. In rev-vdW-DF2 its top was over 0.1 eV lower (about 14% of a typical barrier) in 24, and that much higher in 11. Only 10 of the lower ones were converged saddles that lead to the products, and those were at most 0.5 eV lower.", "As a test of the program alone, VASP made r²SCAN+rVV10 single points on the same structures for 1099 steps of smaller fragments without spin. Its barriers differed from our DFT code's by a mean 0.004 eV (0.6% of their mean size), and by at most 0.03."], "outcome": "The top is a saddle that was converged on DFT's forces, with a negative curvature along its mode. DFT relaxations from its two sides gave the structures before and after it. Those could stop at 0.05 eV/Å, so either may be a shelf and no true minimum.", "top_above_the_reactants_eV": {"rev-vdW-DF2": 1.05, "r²SCAN+rVV10": 1.15, "optB88-vdW": 1.08, "RPBE": 1.07, "range": "0.10 eV, 9% of their mean size (0.10 eV without RPBE)"}, "reaction_energy_eV": {"rev-vdW-DF2": -0.07, "r²SCAN+rVV10": -0.08, "optB88-vdW": -0.02, "RPBE": -0.29, "range": "0.27 eV, 235% of their mean size (0.06 eV without RPBE)", "signs": "too near zero to tell"}, "rates": {"about": "By transition-state theory, at kT/h over the highest in free energy of the top and the two sides, with no tunnelling, diffusion or count of equivalent paths. Where two fragments meet, a constant is per site, and is to be multiplied by both coverages. The adsorbate's atoms vibrate harmonically on a rigid slab, with imaginary modes and those under 50 cm⁻¹ raised to that, which understates the entropy of what is loosely bound.", "°C": [200, 300, 400], "forward": {"rev-vdW-DF2_zero_point_change_to_the_top_eV": -0.11, "rev-vdW-DF2_prefactor_over_the_top_at_300_°C_per_s": "3.3e+12", "log10_rate_constant_per_s": {"rev-vdW-DF2": [2.5, 4.3, 5.5], "r²SCAN+rVV10": [1.5, 3.4, 4.8], "optB88-vdW": [2.1, 4.0, 5.3], "RPBE": [2.3, 4.1, 5.4], "range": [1.0, 0.9, 0.7], "range_without_RPBE": [1.0, 0.9, 0.7]}}, "backward": {"rev-vdW-DF2_zero_point_change_to_the_top_eV": -0.13, "rev-vdW-DF2_prefactor_over_the_top_at_300_°C_per_s": "9.2e+11", "log10_rate_constant_per_s": {"rev-vdW-DF2": [1.4, 3.3, 4.6], "r²SCAN+rVV10": [0.3, 2.3, 3.8], "optB88-vdW": [1.6, 3.4, 4.7], "RPBE": [-1.1, 1.2, 2.8], "range": [2.7, 2.2, 1.9], "range_without_RPBE": [1.3, 1.1, 0.9]}}}, "in_rev-vdW-DF2": {"apart": {"CH3C(O)2CHC(CH)O*": "C to 2 Rh; C to 1 Rh (×2); O to 1 Rh (×2); O to 2 Rh", "O*": "O to 4 Rh", "CH3C(O)2CHC(C)O*": "C to 4 Rh; C to 1 Rh; O to 2 Rh (×2)", "OH*": "O to 2 Rh"}, "along_the_path": {"before": {"eV_against_the_top_on_the_structures_mesh": -0.91, "parting_C1–H2_Å": 1.1, "forming_H2–O14_Å": 2.7, "bonded": "C to 2 Rh; C to 1 Rh (×2); O to 1 Rh (×2); O to 2 Rh (×2)"}, "top": {"eV_against_the_top_on_the_structures_mesh": 0.0, "parting_C1–H2_Å": 1.37, "forming_H2–O14_Å": 1.3, "bonded": "C to 2 Rh; C to 1 Rh (×2); O to 1 Rh (×2); O to 2 Rh (×2)"}, "after": {"eV_against_the_top_on_the_structures_mesh": -0.99, "parting_C1–H2_Å": 3.22, "forming_H2–O14_Å": 0.98, "bonded": "C to 4 Rh; C to 2 Rh; O to 1 Rh (×2); C to 1 Rh; O to 2 Rh (×2)"}}, "at_the_top": {"bonds_to_the_slab_Å": {"C1–Rh(s)": [1.96, 2.0], "C3–Rh(s)": [2.51], "O4–Rh(s)": [2.07], "C5–Rh(s)": [2.12], "O12–Rh(s)": [2.06, 2.08], "O13–Rh(s)": [1.97], "O14–Rh(s)": [1.98, 1.99]}, "own_bonds_Å": {"C1–H2": 1.37, "C1–C3": 1.47, "C3–O4": 1.31, "C3–C5": 1.46, "C5–C7": 1.54, "C7–C8": 1.53, "C7–O12": 1.46, "C7–O13": 1.39}, "bader_charge_e": -1.94, "bader_charges_e": {"C1": -0.38, "C3": 0.66, "O4": -1.0, "C5": -0.1, "C7": 0.95, "C8": 0.03, "O12": -0.89, "O13": -0.94, "O14": -0.82}, "work_function_eV": {"clean": 5.37, "with_it": 5.29}, "d_band_centre_of_the_bonded_atoms_when_clean_eV": -1.69, "largest_move_of_a_slab_atom_Å": 0.12, "wavenumbers_cm-1": "1596i 120 136 162 198 220 238 305 320 334 357 362 414 431 481 485 500 541 576 611 629 660 693 822 873 894 928 1031 1041 1076 1116 1167 1177 1277 1293 1342 1420 1427 2958 3011 3036 3040", "structure_Å": "C1 0.00 0.00 1.42; H2 1.33 0.02 1.75; C3 -1.37 0.19 1.94; O4 -2.11 -0.89 2.09; C5 -1.99 1.50 2.10; H6 -2.95 1.46 2.63; C7 -1.23 2.81 2.37; C8 -0.83 2.97 3.83; H9 -0.30 3.92 3.95; H10 -1.73 2.98 4.46; H11 -0.17 2.14 4.14; O12 0.02 2.83 1.60; O13 -2.04 3.87 2.00; O14 2.60 0.04 1.49; Rh(s) 0.21 -1.36 0.02; Rh(s) 0.24 1.44 0.06; Rh(s) -2.48 1.40 0.04; Rh(s) -2.49 -1.33 0.11; Rh(s) 0.28 4.17 0.06; Rh(s) -2.47 4.09 0.09; Rh(s) 2.92 -1.34 0.11; Rh(s) 2.94 1.42 0.10"}}, "run_times": ["a search for a fragment's poses with the learned potential PET-MAD (93 atoms): 858 s on 16 vCPUs (AMD EPYC).", "a search for a step's saddles with the learned potential PET-MAD (94 atoms): 2,167 s on 16 vCPUs (Intel Xeon).", "rev-vdW-DF2 search for a saddle and its ends in our DFT code, with the learned potential PET-MAD choosing the steps, 2 runs (94 atoms): 445 to 1,015 s each on 16 vCPUs (AMD EPYC).", "rev-vdW-DF2 relaxation of a slab in our DFT code (80 atoms): 67 s on 16 vCPUs (Intel Xeon).", "rev-vdW-DF2 single point on a slab in our DFT code, with a search for lower electronic states, 3 runs (80 to 94 atoms): 36 to 1,646 s each on 16 vCPUs (AMD EPYC, Intel Xeon).", "r²SCAN+rVV10 single point on a slab in our DFT code, with a search for lower electronic states, 2 runs (80 to 94 atoms): 157 to 471 s each on 16 vCPUs (AMD EPYC, Intel Xeon).", "optB88-vdW single point on a slab in our DFT code, with a search for lower electronic states, 2 runs (80 to 94 atoms): 129 to 182 s each on 16 vCPUs (Intel Xeon).", "RPBE single point on a slab in our DFT code, with a search for lower electronic states, 2 runs (80 to 94 atoms): 54 to 153 s each on 16 vCPUs (AMD EPYC, Intel Xeon).", "searches for saddles and their ends with a learned potential, and not DFT (94 atoms): 30 s on one shared H100.", "rev-vdW-DF2 force constants of an adsorbate by finite differences in our DFT code, 3 runs (94 atoms): 707 to 781 s each on 16 vCPUs (AMD EPYC, Intel Xeon)."]}